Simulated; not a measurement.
{"formula": "GaN", "crystal": "GaN", "space_group": "P6_3mc", "property": "how much a point defect lowers the lattice thermal conductivity", "of": {"defect": "Fe between the atoms", "charge": 3, "unpaired_electrons": 5, "masses_amu": {"Fe": 55.8}, "1e20_per_cm3_as_percent_of_the_atoms": 0.11}, "series": ["Defects between the atoms in GaN, at a charge of +3, as scatterers of heat", "Fe between the atoms in GaN, at each charge, as a scatterer of heat", "Fe between the atoms in different crystals, at a charge of +3, as a scatterer of heat"], "method": {"programs": "VASP 6.6.1 for the forces, phono3py 4.13 for three-phonon scattering and the Boltzmann equation, FourPhonon 1.3 for four-phonon scattering, and our own scripts for the sum over the three lowest branches, isotope scattering (by Tamura's formula), relaxations, force constants and T-matrix", "steps": ["The defect's spin and starting structure were taken from a separate search of ours in VASP, among several structures. By that search's energies in r²SCAN, set against HSE06's band edges, this is its stable charge for Fermi levels from 0 to 0.41 eV above the valence-band top, in a gap of 3.21 eV.", "It was relaxed in r²SCAN in supercells of 72 and 192 sites, and from r²SCAN's structure in HSE06 and in PBEsol in 72, each at that method's own lattice constants, in a uniform background charge, with its spin held. Since one k-point can distort a defect in the small supercell, r²SCAN relaxed it there with 3 symmetric ones, and the force that one alone then leaves was taken out of the other two methods' relaxations. Its distances and stretching constants are given for the large supercell in r²SCAN, and for the small one in the other two. ", "In each of those, force constants were calculated for the guest and its first neighbours, and for any far-moved or spin-bearing atoms and their neighbours, by moves of ±0.02 Å, with symmetry used for equivalent atoms. In r²SCAN's small supercell that was done for the nearest 13 atoms, out to about the second neighbours, and every method takes the outer ones' part from there. HSE06 and PBEsol take the change from the small supercell to the large one from r²SCAN. Further out, to about 9 Å, the change in the force constants comes from the defect's strain and the pure crystal's third-order constants.", "Each phonon's rate of scattering is the T-matrix's, which holds to all orders for one defect in an endless crystal (after Mingo and others, 2010). It's averaged over the defect's orientations, multiplied by the concentration, and added to the phonon's other rates. A rate that is given for a frequency is a weighted mean over the phonons within about 12% of it, each scaled to it as the fourth power (or within about 20% and as the square, for the pure crystal's). So near a sharp resonance it can be far from the rate at that very frequency. Mass and bonds interfere, so their separate parts don't add up to the whole. A resonance here is a frequency at which one scattering channel's phase shift rises through an odd multiple of π/2, where that channel scatters as strongly as it can. It may be sharp or very broad, and is counted only if the shift goes on by at least 0.1π before it falls back. The shifts are found with the crystal's spectrum smoothed over about 0.2% of its highest frequency, so a resonance that needs a sharper feature of that spectrum, such as a flat band's edge, isn't counted. In 200 tests on coarser grids of frequencies and wavevectors, 96% gave the same result within 3%. In the others the lowest resonance moved by up to 60%, or was found on only one grid.", "The pure crystal was relaxed in each method, at 0 K and with no thermal expansion. HSE06's was relaxed in r²SCAN with the hybrid's change in the forces and stress added, as found in a supercell of 72 atoms.", "Its harmonic force constants come from moving each atom by ±0.02 Å, in r²SCAN in a supercell of 192 atoms. HSE06's and PBEsol's are those, plus the method's own difference from r²SCAN in 72 atoms. Each supercell has one k-point, away from Γ, and a cutoff of 420 eV. The dipoles' long-range part has VASP's Born charges in PBEsol, and the electronic permittivity in r²SCAN from our DFT code. It's multiplied by 1.05 in HSE06 and 0.91 in PBEsol, as fitted to their distant force constants.", "Its third- and fourth-order constants were fitted to the forces in small, randomly shaken supercells, in r²SCAN and in PBEsol. HSE06 has no fit of its own. It takes r²SCAN's, with the third order multiplied by 0.99, the ratio of the two methods' cubic forces in one shaken supercell.", "The conductivity is the lattice's alone, with three-phonon, four-phonon and natural isotope scattering, and is a mean over directions unless one is named. Relaxation times were summed over a mesh of 10,935 wavevectors, except in the three lowest branches, which our own script summed over 6,000 distinct ones that crowd towards Γ. There the three- and four-phonon rates are interpolated, with the three-phonon ones near Γ calculated on meshes two and four times as fine. For longer waves than were calculated, both are taken to fall as the square of the frequency. What the full solution of the Boltzmann equation adds to the relaxation times' result was taken from a mesh of 2,025 wavevectors, and the tunnelling between branches was added."], "known_error": "This method missed our pass mark against measurements at 300 K. For 11 impurities that give few free carriers, r²SCAN's added thermal resistivity is typically off by a factor of 1.6, either way, where the mark was 1.5. The worst three are off by 2.5 to 3, and the conductivity itself typically by 22%. Of 21 pairs of their samples that differ clearly, 15 are in the right order. A twelfth impurity gave no result. No interstitial is in that check. It's much worse for dopants that give free carriers. For five in Si, 3C-SiC and GaN, the measured added resistivity is typically four times r²SCAN's, and can be far more, probably because the carriers' own scattering is left out. So these values aren't those of a crystal with that many free carriers. The change in the force constants is cut off beyond the nearest atoms, in every method alike. Against r²SCAN's own forces for a frozen sound wave, on ten dopants, that put the bonds' part of the scattering off by about 10% in the middle of the acoustic band, and by a typical factor of 1.5 (2.7 at worst) at the lowest frequencies tested, either way. Against published calculations of 12 defects, r²SCAN's added resistivity is within 40% for nine. For three shallow dopants it's about two to four times smaller than theirs, which we haven't explained."}, "results": {"r²SCAN": {"mean_conductivity_at_300_K_without_free_carriers_W_per_m_K": {"pure": 236, "1e17 per cm³": 236, "1e18 per cm³": 229, "1e19 per cm³": 185, "1e20 per cm³": 94.4, "1e21 per cm³": 37.3}, "defects_per_cm3_that_lower_it_by": {"a tenth": 3.5e+18, "half": 5.3e+19}, "with_1e20_defects_per_cm3": {"fall_at_300_K_percent": 60, "added_thermal_resistivity_at_300_K_m_K_per_kW": 6.4, "conductivity_at_300_K_with_part_of_the_scattering_W_per_m_K": {"the change of the bonds alone, as if the guest had no mass": 99.7}, "other_conductivities_W_per_m_K": {"across c, at 300 K": {"pure": 234, "with_defects": 96.1}, "along c, at 300 K": {"pure": 241, "with_defects": 91.2}, "at 200 K": {"pure": 388, "with_defects": 139}, "at 400 K": {"pure": 169, "with_defects": 73.8}, "at 600 K": {"pure": 106, "with_defects": 53.5}, "with boundaries that limit free paths to 20 nm, at 300 K": {"pure": 21.3, "with_defects": 13.5}, "with boundaries that limit free paths to 100 nm, at 300 K": {"pure": 61.5, "with_defects": 25.9}, "with boundaries that limit free paths to 1000 nm, at 300 K": {"pure": 147, "with_defects": 48.1}}, "below_which_half_of_the_heat_is_carried_by_relaxation_times_at_300_K": {"frequency_THz": {"pure": 3.5}, "free_path_nm": {"pure": 350}}, "mean_scattering_rates_of_phonons_at_300_K_per_ns": {"1 THz": {"by_the_defects": 0.094, "by_their_bonds_alone": 0.06, "in_the_pure_crystal": 1.3}, "1.5 THz": {"by_the_defects": 0.6, "by_their_bonds_alone": 0.38, "in_the_pure_crystal": 2.2}, "2 THz": {"by_the_defects": 2.7, "by_their_bonds_alone": 1.6, "in_the_pure_crystal": 3.9}, "3 THz": {"by_the_defects": 110, "by_their_bonds_alone": 32, "in_the_pure_crystal": 12}, "4 THz": {"by_the_defects": 130, "by_their_bonds_alone": 110, "in_the_pure_crystal": 30}, "6 THz": {"by_the_defects": 130, "by_their_bonds_alone": 140, "in_the_pure_crystal": 27}}}, "lowest_resonance": {"frequency_THz": 3.0}, "the_guest's_neighbours": [{"to": "3 N", "distance_Å": 1.94, "stretching_constant_eV_per_Å2": 8.9}, {"to": "3 Ga", "distance_Å": 2.43, "stretching_constant_eV_per_Å2": 7.5}, {"to": "3 Ga", "distance_Å": 2.53, "stretching_constant_eV_per_Å2": 6.0}, {"to": "3 N", "distance_Å": 2.57, "stretching_constant_eV_per_Å2": -0.9}], "principal_stiffnesses_against_moving_that_atom_alone_eV_per_Å2": {"Fe": [13.6, 19.0, 19.0]}}, "HSE06": {"mean_conductivity_at_300_K_without_free_carriers_W_per_m_K": {"pure": 234, "1e17 per cm³": 234, "1e18 per cm³": 227, "1e19 per cm³": 183, "1e20 per cm³": 93.1, "1e21 per cm³": 36.8}, "defects_per_cm3_that_lower_it_by": {"a tenth": 3.4e+18, "half": 5.2e+19}, "with_1e20_defects_per_cm3": {"fall_at_300_K_percent": 60, "added_thermal_resistivity_at_300_K_m_K_per_kW": 6.5, "conductivity_at_300_K_with_part_of_the_scattering_W_per_m_K": {"the change of the bonds alone, as if the guest had no mass": 97.0}, "other_conductivities_W_per_m_K": {"across c, at 300 K": {"pure": 235, "with_defects": 95.2}, "along c, at 300 K": {"pure": 234, "with_defects": 89.0}, "at 200 K": {"pure": 390, "with_defects": 137}, "at 400 K": {"pure": 167, "with_defects": 72.9}, "at 600 K": {"pure": 104, "with_defects": 52.7}, "with boundaries that limit free paths to 20 nm, at 300 K": {"pure": 21.5, "with_defects": 13.5}, "with boundaries that limit free paths to 100 nm, at 300 K": {"pure": 60.9, "with_defects": 25.5}, "with boundaries that limit free paths to 1000 nm, at 300 K": {"pure": 144, "with_defects": 46.4}}, "below_which_half_of_the_heat_is_carried_by_relaxation_times_at_300_K": {"frequency_THz": {"pure": 3.4}, "free_path_nm": {"pure": 370}}, "mean_scattering_rates_of_phonons_at_300_K_per_ns": {"1 THz": {"by_the_defects": 0.11, "by_their_bonds_alone": 0.073, "in_the_pure_crystal": 1.2}, "1.5 THz": {"by_the_defects": 0.7, "by_their_bonds_alone": 0.46, "in_the_pure_crystal": 2.1}, "2 THz": {"by_the_defects": 3.3, "by_their_bonds_alone": 2.0, "in_the_pure_crystal": 3.9}, "3 THz": {"by_the_defects": 84, "by_their_bonds_alone": 76, "in_the_pure_crystal": 12}, "4 THz": {"by_the_defects": 140, "by_their_bonds_alone": 120, "in_the_pure_crystal": 30}, "6 THz": {"by_the_defects": 130, "by_their_bonds_alone": 140, "in_the_pure_crystal": 29}}}, "lowest_resonance": {"frequency_THz": 2.8}, "the_guest's_neighbours": [{"to": "3 N", "distance_Å": 1.94, "stretching_constant_eV_per_Å2": 9.0}, {"to": "3 Ga", "distance_Å": 2.43, "stretching_constant_eV_per_Å2": 8.4}, {"to": "3 Ga", "distance_Å": 2.53, "stretching_constant_eV_per_Å2": 6.6}, {"to": "3 N", "distance_Å": 2.54, "stretching_constant_eV_per_Å2": -1.3}], "principal_stiffnesses_against_moving_that_atom_alone_eV_per_Å2": {"Fe": [14.9, 20.1, 20.1]}}, "PBEsol": {"mean_conductivity_at_300_K_without_free_carriers_W_per_m_K": {"pure": 221, "1e17 per cm³": 220, "1e18 per cm³": 214, "1e19 per cm³": 175, "1e20 per cm³": 92.0, "1e21 per cm³": 36.9}, "defects_per_cm3_that_lower_it_by": {"a tenth": 3.9e+18, "half": 5.9e+19}, "with_1e20_defects_per_cm3": {"fall_at_300_K_percent": 58, "added_thermal_resistivity_at_300_K_m_K_per_kW": 6.3, "conductivity_at_300_K_with_part_of_the_scattering_W_per_m_K": {"the change of the bonds alone, as if the guest had no mass": 98.0}, "other_conductivities_W_per_m_K": {"across c, at 300 K": {"pure": 220, "with_defects": 94.0}, "along c, at 300 K": {"pure": 223, "with_defects": 88.2}, "at 200 K": {"pure": 367, "with_defects": 137}, "at 400 K": {"pure": 157, "with_defects": 71.6}, "at 600 K": {"pure": 97.0, "with_defects": 51.2}, "with boundaries that limit free paths to 20 nm, at 300 K": {"pure": 20.6, "with_defects": 13.2}, "with boundaries that limit free paths to 100 nm, at 300 K": {"pure": 58.6, "with_defects": 25.1}, "with boundaries that limit free paths to 1000 nm, at 300 K": {"pure": 138, "with_defects": 46.9}}, "below_which_half_of_the_heat_is_carried_by_relaxation_times_at_300_K": {"frequency_THz": {"pure": 3.4}, "free_path_nm": {"pure": 350}}, "mean_scattering_rates_of_phonons_at_300_K_per_ns": {"1 THz": {"by_the_defects": 0.1, "by_their_bonds_alone": 0.063, "in_the_pure_crystal": 1.3}, "1.5 THz": {"by_the_defects": 0.64, "by_their_bonds_alone": 0.39, "in_the_pure_crystal": 2.4}, "2 THz": {"by_the_defects": 2.9, "by_their_bonds_alone": 1.7, "in_the_pure_crystal": 4.1}, "3 THz": {"by_the_defects": 100, "by_their_bonds_alone": 29, "in_the_pure_crystal": 13}, "4 THz": {"by_the_defects": 130, "by_their_bonds_alone": 120, "in_the_pure_crystal": 33}, "6 THz": {"by_the_defects": 130, "by_their_bonds_alone": 140, "in_the_pure_crystal": 29}}}, "lowest_resonance": {"frequency_THz": 3.0}, "the_guest's_neighbours": [{"to": "3 N", "distance_Å": 1.93, "stretching_constant_eV_per_Å2": 8.7}, {"to": "3 Ga", "distance_Å": 2.43, "stretching_constant_eV_per_Å2": 7.1}, {"to": "3 Ga", "distance_Å": 2.49, "stretching_constant_eV_per_Å2": 6.0}], "principal_stiffnesses_against_moving_that_atom_alone_eV_per_Å2": {"Fe": [12.7, 18.0, 18.0]}}}, "agreement": "At 300 K, 1e20 of these defects per cm³ lower the mean conductivity by 60% in r²SCAN, 60% in HSE06 and 58% in PBEsol. So the methods agree closely on the added resistivity, whose largest value is 1.02 times the smallest. The lowest resonance is at 3.0 THz in r²SCAN, 2.8 THz in HSE06 and 3.0 THz in PBEsol.", "structure": {"host": {"cell_in_Å": {"r²SCAN": {"a": 3.189, "c": 5.193}, "HSE06": {"a": 3.184, "c": 5.18}, "PBEsol": {"a": 3.181, "c": 5.182}}, "sites_in_r²SCAN": [["Ga", "2b", 0.3333, 0.6667, 0.0], ["N", "2b", 0.3333, 0.6667, 0.3768]], "starting_structure": "a calculated one from the Materials Project"}, "the_guest's_place_in_r²SCAN_as_fractions_of_the_cell": [0.999, 0.0, 0.229], "nearby_atoms_in_r²SCAN_in_Å_from_the_guest_with_x_along_a_and_y_in_the_plane_of_a_and_b": [["Fe", 0.0, 0.0, 0.0], ["N", 0.0, 1.8, 0.75], ["N", -1.55, -0.9, 0.75], ["N", 1.56, -0.9, 0.75], ["Ga", -1.72, -0.99, -1.4], ["Ga", 0.0, 2.0, -1.4], ["Ga", 1.73, -0.99, -1.4], ["Ga", 1.74, 1.0, 1.54], ["Ga", -1.73, 1.0, 1.54], ["Ga", 0.0, -2.0, 1.54], ["N", -1.57, 0.91, -1.81], ["N", 0.0, -1.82, -1.81], ["N", 1.58, 0.91, -1.82]]}, "notes": {"on all the methods": ["These values are for this defect alone, spread at random, with no clusters or precipitates. The higher concentrations may be far more than the crystal can dissolve.", "A charged defect comes with free carriers or with other defects that balance its charge, and their own scattering is left out, as is any heat that carriers conduct. For a shallow dopant, the free carriers can scatter more than the dopant does.", "The charge's pull on the ions is included only within the supercell. In 16 tests in r²SCAN, carrying it on to 11 Å by Coulomb's law typically raised the added resistivity by about 10% (from −4 to +21%), so it's probably a little low here, unless other charges screen that pull. The rates at the lowest frequencies typically rose by half, and at most nearly threefold, while some others fell. In 56 more tests it moved the lowest resonance by over 10% in about a tenth, and at most by a factor of two.", "Scattering by the defect's spin, or by its hopping between equivalent distortions, is left out.", "Spin–orbit coupling is left out.", "In r²SCAN, the added resistivity at 1e20 per cm³ changes by 1.9% without the finest mesh of wavevectors, by relaxation times, and by 1.4% if the second neighbours' own force constants come from the strain alone.", "The pure crystal's own force constants and scattering rates were calculated once beforehand, in 599 core-hours, which the runs below leave out.", "VASP prints its BRMIX warning once in a charged cell's first, rough run, since that starts from neutral atoms' density. That one is harmless."]}, "run_times": ["r²SCAN relaxation in VASP, 4 runs (73 to 193 atoms): 1,375 to 6,555 s each on 32 vCPUs (AMD EPYC, Intel Xeon).", "r²SCAN relaxation in VASP (73 atoms): 354 s on 16 vCPUs (AMD EPYC).", "r²SCAN force constants in VASP, 5 runs (73 atoms): 1,313 to 1,636 s each on 16 vCPUs (AMD EPYC, Intel Xeon).", "the change in the force constants, and the supercell's stability, 4 runs: 2 s each on 4 vCPUs (AMD EPYC).", "r²SCAN force constants in VASP, 4 runs (193 atoms): 6,885 to 7,570 s each on 32 vCPUs (AMD EPYC, Intel Xeon).", "the T-matrix, and the Boltzmann equation in phono3py, 3 runs: 256 to 285 s each on 16 vCPUs (AMD EPYC).", "the scattering's phase shifts, for any resonances, 3 runs: 80 to 90 s each on 16 vCPUs (Intel Xeon).", "HSE06 relaxation in VASP (73 atoms): 2,089 s on 32 vCPUs (Intel Xeon).", "HSE06 single point, with the orbitals' phases, in VASP (73 atoms): 929 s on 32 vCPUs (AMD EPYC).", "HSE06 force constants in VASP, 4 runs (73 atoms): 3,176 to 4,759 s each on 32 vCPUs (AMD EPYC, Intel Xeon).", "PBEsol relaxation in VASP (73 atoms): 472 s on 16 vCPUs (AMD EPYC).", "PBEsol force constants in VASP (73 atoms): 2,004 s on 16 vCPUs (AMD EPYC)."]}